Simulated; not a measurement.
{"formula": "TmPt3", "space_group": "Pm-3m", "property": "relaxed structure and ground state", "method": {"name": "r²SCANh", "program": "our DFT code", "in_general": "The crystal is relaxed with density functional theory in our DFT code, a plane-wave PAW code, using r²SCANh, a hybrid of r²SCAN with a tenth of exact exchange, with spin. DFT starts from a learned potential's guess (PET-MAD or PET-OMat) where that lies near the starting structure, and from the starting structure too where the guess goes far. A few collinear magnetic orders are tried wherever a moment survives, and the relaxation keeps the starting symmetry unless such an order lowers it. All this is at 0 K, for perfectly ordered crystals, without zero-point energy, spin–orbit coupling, a Hubbard U or long-range dispersion forces. Here r²SCAN relaxes each crystal first and searches its magnetic orders. r²SCANh then relaxes it again on a coarser k-mesh, and its energy is corrected to the usual mesh by the change that r²SCAN shows between the two. That leaves an error of about 2 meV per atom in an insulator, and up to 20 in a metal. Where both functionals give a crystal no moments and a gap of over 0.15 eV, and r²SCAN shows that the coarser mesh displaces its structure, that is corrected in the same way.", "caveats": ["Holding 4f in the core can leave false steps in formation energy against La and Lu, which keep it in the valence. We haven't measured them in r²SCANh. A frozen 4f shell overstates the lanthanides' contraction. In our r²SCAN tests against measured cells, insulators' volumes were typically 2% too large with Pr or Nd and 1 to 2% too small with Dy to Tm, against 0.5% too large with Y, La or Lu.", "Our PAW files hold the 4f electrons of Tm in the core, as those of a trivalent ion, so its 4f moments and levels are left out unless a method treats that shell by name."]}, "notes": ["Tm is calculated as trivalent, with its 4f electrons held in the core, so their moment and levels are left out. Its PAW file is pslibrary's, regenerated by Quantum ESPRESSO 7.5's atomic code with an added f projector that was set by agreement with VASP.", "Holding 4f in the core can leave false steps in formation energy against La and Lu, which keep it in the valence. We haven't measured them in r²SCANh. A frozen 4f shell overstates the lanthanides' contraction. In our r²SCAN tests against measured cells, insulators' volumes were typically 2% too large with Pr or Nd and 1 to 2% too small with Dy to Tm, against 0.5% too large with Y, La or Lu.", "r²SCANh began from r²SCAN's result, and ran on a coarser k-mesh. Its energy is corrected to the usual mesh by the change that r²SCAN shows between the two, which in a metal leaves it uncertain by 5 to 20 meV per atom."], "structure": {"cell": {"a": 4.043}, "sites": [["Tm", "1a", 0, 0, 0], ["Pt", "3c", 0, 0.5, 0.5]], "relaxed_in": "r²SCANh", "starting_structure": "a measured one from the Crystallography Open Database", "before_relaxation": {"space_group": "Pm-3m", "cell": {"a": 4.04}, "sites": [["Tm", "1a", 0, 0, 0], ["Pt", "3c", 0, 0.5, 0.5]]}}, "values": {"volume_Å3_per_atom": 16.53, "density_g_per_cm3": 18.95, "formation_energy_eV_per_atom": -1.218, "band_gap_eV": 0.0, "magnetic_order_without_4f_moments": "ferromagnetic", "net_spin_moment_without_4f_moments_μB_per_formula_unit": 0.27, "largest_atomic_spin_moment_without_4f_moments_μB": 0.11}, "measured": ["Measured at an unlisted temperature: a = 4.040 Å (Erdmann and Keller, Journal of Solid State Chemistry 7, 40, 1973; COD 1523571). The relaxed volume is 0.2% larger."], "notes_on_the_results": {"notes": ["Relaxed TmPt₃: space group Pm-3m, 4 atoms in the primitive cell, 16.53 Å³ per atom, 18.95 g/cm³", "Neighbours: Tm has 12 Pt at 2.86 Å [cuboctahedron]. Pt has 4 Tm at 2.86 Å and 8 Pt at 2.86 Å [cuboctahedron].", "Formation energy: −1.218 eV per atom, from hcp Tm (space group P6_3/mmc, with weak ferromagnetic 5d moments in r²SCANh) and fcc Pt (space group Fm-3m, ferromagnetic in the lowest state that our search found in r²SCANh, unlike the real metal).", "Magnetism: ferromagnetic, with a net moment of 0.27 μB per formula unit (μ₀M = 0.047 T). The moments within atomic spheres, whose radii are about 0.4 of each atom's shortest bond and so grow with it, are Pt 0.11 μB. Tm's 4f moment is left out, since its 4f electrons are held in the core. r²SCAN gives smaller moments or none. These came from a start with parallel high spins in r²SCANh, which ended 2 meV per atom below its run from r²SCAN's state, before any atom moved. Opposed spins of that size weren't tried, so they may lie lower.", "r²SCAN had relaxed the crystal to 16.68 Å³ per atom.", "Band gap (r²SCANh): none, so it is a metal."]}, "run_times": {"this_calculation": ["Our DFT code, r²SCAN single point, 10 runs (4 atoms): from 3 s (500 k-points) to 10 s (3,456 k-points, spin-polarised) on 4 vCPUs (AMD EPYC), summing to 57 s.", "Our DFT code, r²SCAN relaxation, 2 runs (4 atoms, 5 steps): 14 s (9×9×9 k-mesh) and 16 s (3,456 k-points) on 4 vCPUs (AMD EPYC).", "Our DFT code, r²SCANh single point, 3 runs (4 atoms, 500 k-points): from 29 s to 98 s (spin-polarised) on 16 vCPUs, summing to 3.0 min.", "Our DFT code, r²SCANh relaxation, 2 runs (4 atoms, 500 k-points): 2.4 min (4 steps) and 8.4 min (spin-polarised, 6 steps) on 16 vCPUs (AMD EPYC).", "Together these used 3.8 vCPU-hours."]}}